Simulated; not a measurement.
{"formula": "C22H22N2O6", "space_group": "P-1", "property": "spin–orbit splittings at the band edges", "method": {"name": "r²SCAN with spin–orbit coupling", "program": "dft", "known_error": "In our tests on 11 semiconductors with no atom heavier than tellurium, r²SCAN's split-off energies were typically 5% under the measured ones (in Carrier and Wei, arXiv:cond-mat/0403409), while its gaps are usually too narrow, and its spin splittings have had only one test against measurement (Sakano et al., arXiv:1205.3005)."}, "notes": ["The bands, and so the gap, were made self-consistent with spin–orbit coupling, with no atom moved.", "The crystal has an inversion, which with time reversal keeps every level twofold, so no band's spins are split.", "Coordinates of k are in the reciprocal axes of the conventional cell.", "The remaining notes are on the crystal's structure and ground state.", "In a crystal of molecules, the gap in r²SCAN+rVV10 was typically 35 to 45% narrower than by G₀W₀ in our tests."], "values": {"r²SCAN_gap_without_the_coupling_eV": 3.98, "r²SCAN_gap_with_the_coupling_eV": 3.98, "valence_top_at": "zone-boundary point k = (0, 0.5, −0.5)", "conduction_bottom_at": "zone-boundary point k = (0.5, −0.5, 0)", "valence_spin_splitting_meV": 0, "valence_spin_splitting_coefficient_α_eV_Å": 0, "conduction_spin_splitting_meV": 0, "conduction_spin_splitting_coefficient_α_eV_Å": 0}, "structure": {"cell": {"a": 6.95, "b": 7.599, "c": 9.012, "alpha": 94.22, "beta": 97.38, "gamma": 99.59}, "sites": [["C", "2i", 0.0266, 0.3154, 0.4223], ["C", "2i", 0.0574, 0.6261, 0.3227], ["C", "2i", 0.0791, 0.5493, 0.6758], ["C", "2i", 0.085, 0.7453, 0.4525], ["C", "2i", 0.1584, 0.67, 0.2036], ["C", "2i", 0.2119, 0.9087, 0.4624], ["C", "2i", 0.2221, 0.0974, 0.8776], ["C", "2i", 0.2606, 0.5145, 0.6093], ["C", "2i", 0.2861, 0.8338, 0.214], ["C", "2i", 0.2786, 0.2006, 0.0296], ["C", "2i", 0.3127, 0.9528, 0.3426], ["H", "2i", 0.0369, 0.2026, 0.344], ["H", "2i", 0.0634, 0.0547, 0.8537], ["H", "2i", 0.1249, 0.6163, 0.7891], ["H", "2i", 0.1384, 0.5764, 0.1039], ["H", "2i", 0.2319, 1.0012, 0.563], ["H", "2i", 0.2734, 0.1835, 0.7934], ["H", "2i", 0.2969, -0.018, 0.8729], ["H", "2i", 0.3638, 0.8671, 0.1204], ["H", "2i", 0.3414, 0.3887, 0.4283], ["H", "2i", 0.4117, 0.0805, 0.3499], ["H", "2i", 0.4939, 0.6952, 0.8267], ["O", "2i", 0.1631, 0.2489, 0.1076], ["O", "2i", 0.4305, 0.593, 0.6627], ["O", "2i", 0.4734, 0.2355, 0.0712], ["N", "2i", 0.227, 0.3955, 0.4886]], "relaxed_in": "r²SCAN+rVV10", "starting_structure": "a measured one from the Crystallography Open Database"}, "ground_state": {"method": "r²SCAN+rVV10", "program": "dft", "energy_above_hull_meV_per_atom": 155, "magnetic_order": "none"}, "notes_on_the_results": {"notes": ["Without the coupling, neither edge is a threefold level that lies clear of the other bands, so no split-off energy is given.", "The remaining notes are on the crystal's structure and ground state.", "Its volume ends 9% smaller than in the measured structure from which it began. The calculation leaves out thermal and zero-point expansion."]}, "run_times": {"this_property": ["r²SCAN single point, 2 runs (52 atoms): 8 s (24 k-points) and 22 s (80 k-points) on 16 vCPUs (Intel Xeon).", "r²SCAN single point with band energies, 3 runs (52 atoms, 24 k-points): from 9 s (bands at 15 k-points) to 48 s (bands at 106 k-points) on 16 vCPUs (Intel Xeon), summing to 80 s.", "r²SCAN+SOC single point with band energies (52 atoms, 24 k-points, with a search for the band edges over many further k-points): 31 s on 16 vCPUs (Intel Xeon).", "Together these used 38 vCPU-minutes."]}}